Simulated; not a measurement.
{"formula": "Cd3(AsO4)2", "space_group": "P2_1/c", "property": "point defect", "of": {"defect": "Li on Cd's site", "site": ["Cd", "4e", 0.356, 0.692, 0.6305]}, "method": {"name": "r²SCAN supercell at one k-point, searched from several starting structures in PBEsol, relaxed in VASP, given its energies by single points in our DFT code, corrected for its size, and set against HSE06's band edges", "program": "VASP 6.6.1 for the supercells' structures, with our DFT code for their energies, our DFT code for the band edges and the permittivity, and pydefect 0.10.1 for the correction", "known_error": "Twenty-four acceptors' levels were 0.26 eV from measured ones on average, and mostly too deep, and localised holes were up to 0.8 eV too deep; formation energies were 0.5 eV off for Schottky and Frenkel pairs, nearly all in halides, and a like calculation of neutral oxygen vacancies was 0.8 eV off. All those tests but the oxygen vacancies' had VASP's energies for the supercells, and not our DFT code's. The cells weren't relaxed again in our DFT code, which would usually change the energies only slightly. A capture's relaxation and emission peak are more sensitive to that."}, "notes": ["Charges from +1 to −1 were calculated, in a supercell of 104 atoms whose images lie 10.6 Å apart. There, at one mean-value k-point, away from Γ, VASP relaxed twelve defect structures with PBEsol, and then, with r²SCAN, the best at each charge that the defect held. A relaxation stops, often at its first step in the second functional, once it is predicted to gain under 4 meV more in the first or 8 meV in the second, and that gain is counted. One that runs out of steps may have up to 50 meV left. The size correction (after Kumagai and Oba) uses a static permittivity of 10.3 to 11.6 by axis. Of three sites it is on the one that is lowest at a charge of −1, by 0.05 and 0.07 eV in PBEsol. Its other charges were started only there, and on another site its levels may differ.", "The remaining notes are on the crystal's structure and ground state.", "The gap of an oxide of Zn, Cd, In or tetravalent Sn in r²SCAN is often half the real one."], "caution": "Some of these results are doubtful; see the notes after them.", "structure": {"cell": {"a": 9.283, "b": 12.048, "c": 6.634, "beta": 98.36}, "sites": [["Cd", "4e", 0.0513, 0.1165, 0.1557], ["Cd", "4e", 0.2817, 0.0809, 0.666], ["Cd", "4e", 0.356, 0.692, 0.6305], ["As", "4e", 0.082, 0.6366, 0.8922], ["As", "4e", 0.3931, 0.0877, 0.187], ["O", "4e", 0.0764, 0.2043, 0.5972], ["O", "4e", 0.0787, 0.5669, 0.6697], ["O", "4e", 0.1204, 0.5624, 0.1089], ["O", "4e", 0.2115, 0.7345, 0.8759], ["O", "4e", 0.2644, 0.0761, 0.9812], ["O", "4e", 0.2921, 0.1341, 0.3617], ["O", "4e", 0.47, 0.5383, 0.7518], ["O", "4e", 0.477, 0.6813, 0.3457]], "relaxed_in": "r²SCAN", "starting_structure": "a measured one from the Crystallography Open Database"}, "values": {"host_band_gap_eV": 3.5, "stable_charges": null, "transition_levels": [{"charges": "0/-1", "above_valence_band_eV": 1.16, "below_conduction_band_eV": 2.34, "kind": "hole localised at the defect"}], "formation_energy_with_fermi_level_at_valence_band_top_eV": {"+1": null, "0": 2.12, "-1": 3.29}, "formation_energy_with_fermi_level_in_mid_gap_eV": 1.53, "growth_for_these_energies": {"favours_the_defect": "most", "chemical_potentials_from_elements_at_0_K_eV": {"Li": -3.36, "Cd": -1.78}, "in_equilibrium_with": ["O₂ gas at 1000 K and 1 bar", "solid Cd₂As₂O₇ (structure by analogy)", "solid Li₃AsO₄ from the Materials Project"]}, "unpaired_electrons": {"0": 1, "-1": 0}, "capture_of_a_carrier": {"charge_before": 0, "captures": "electron", "zero_phonon_line_eV": 2.34, "relaxation_energy_eV": 1.63, "mean_phonon_energy_meV": 50, "huang_rhys_factor": 32.6, "classical_barrier_to_nonradiative_capture_eV": 0.08, "emission_peak_if_radiative_eV": null, "emission_width_at_300_K_eV": null}}, "ground_state": {"method": "r²SCAN", "program": "our DFT code", "energy_above_hull_meV_per_atom": 0, "magnetic_order": "none"}, "notes_on_the_results": {"notes": ["Aligned by the mean electrostatic potential, HSE06's valence-band top lies 0.76 eV below r²SCAN's, and its conduction-band bottom 0.39 eV above r²SCAN's, whose gap is 2.36 eV with the supercell's settings. Unless it is said below, a deep level stays put while those edges move, so its depth changes by that edge's shift.", "The formation energies and levels are from single points in our DFT code with r²SCAN, at the same k-point, on the structures that VASP relaxed: the perfect cell's and the defect's at charges of +1 and −1, and also as the trapped hole distorts it. The elements' energies are our DFT code's too, as the chemical potentials are. The structures, the spins, the orbitals that decide which states count and the relaxation that follows a capture are VASP's. So are r²SCAN's own gap and band edges above, and the energy by which the perfect crystal traps a carrier, which therefore compares only roughly with the energies here.", "At the level (0/−1) the hole is localised on a pair of O that were 2.88 Å apart. Its energy is taken from the orbital that it empties, in the distorted cell with that orbital filled, since r²SCAN would spread it out, and moves with the valence-band top from r²SCAN to HSE06. It isn't known whether the defect can turn positive, since no starting structure put a second hole into the first one's distortion.", "At a charge of −1, it has 5 O at 2.01 to 2.31 Å, where Cd had 5 O at 2.19 to 2.34 Å. At a charge of 0 the defect has the localised hole. It is shared by two O, which close from 2.88 to 2.33 Å and hold 61% and 28% of its orbital.", "At a charge of +1 it or the atoms near it can rearrange, but the best such structure that was found didn't come out stable: it has 4 O at 1.92 to 1.98 Å, where Cd had 5 O at 2.19 to 2.34 Å (of which 1 O is now 2.89 Å away), and lies 0.8 Å off the site, and 2 O atoms have moved 1.0 to 1.1 Å off their sites, and two O have formed a bond of 1.52 Å.", "At a charge of 0 the defect can capture an electron from the conduction-band bottom, which frees 2.34 eV. The atoms then move, by 7.0 amu^½ Å in mass-weighted distance, and give 1.63 eV to phonons, so the emission peaks at 0.71 eV. Of that relaxation, 0.32 eV is the correction for the cell's size, mostly for the ions' polarisation beyond it. The motion and its forces are only those within the cell. By the forces that set off that motion, the phonons' mean energy is 50 meV, and so the Huang–Rhys factor is 33. That makes the band 0.67 eV wide at half its height in the cold, and 0.78 eV at 300 K. The two states' parabolas cross 0.08 eV up, which is the classical barrier to capture without light. Any error in HSE06's gap passes into these energies. Stiff modes rule the phonons' mean energy, so the Huang–Rhys factor is a lower bound. By these energies so much of what the capture frees goes to phonons that it would hardly give light, so its peak and width are only for information. In our tests in GaN, this method's emission peaks were 0.15 to 0.9 eV too low.", "By this method a hole also traps itself in the perfect crystal, by 0.92 eV, so no more than the rest of its depth binds it to the defect.", "O₂ is taken as no richer than at 1000 K and 1 bar, and all else is at 0 K. With the Fermi level less than 0.22 eV below the conduction-band bottom its energy is below zero, so it would form until it had pushed the Fermi level back.", "Only the nearest neighbours are listed, so longer bonds may be left out. HSE06 often makes so wide a gap too narrow, by a few tenths of an eV or, in the widest, by over 2 eV, so levels may lie further from one edge or both than is given, and one just inside the true gap may be missed. The edges' error also passes into the formation energies of charged states, and of those with a shallow or localised carrier.", "With two or more holes, this defect may have a lower structure than the search found, since two O atoms can then bond, and not every pair was tried. So the values that this is likeliest to change aren't given, and the others are for the structures that were found."]}, "run_times": {"this_property": ["Our DFT code, r²SCAN single point (52 atoms, 12 k-points): 28 s on 4 vCPUs (AMD EPYC).", "Our DFT code, HSE06 single point with band energies (52 atoms, 12 k-points, bands at 1 k-point): 5.1 min on 32 vCPUs (AMD EPYC).", "Our DFT code, r²SCAN single point with band energies (52 atoms, 45 k-points, bands at 4 k-points): 31 s on 16 vCPUs (AMD EPYC).", "Our DFT code, r²SCAN DFPT Γ-point phonons, permittivity and Born charges with their ground state (52 atoms, 24 k-points, further k-points of its own for the field's response): 10 min on 16 vCPUs (AMD EPYC).", "pydefect, finite-size charge corrections, 21 runs: 2 to 7 s each on 4 vCPUs (AMD EPYC), summing to 68 s.", "Our DFT code, r²SCAN single point, 4 runs (104 atoms, 1 k-point): from 25 s to 2.3 min (charged cell) on 4 vCPUs (Intel Xeon), summing to 6.1 min.", "Our DFT code, r²SCAN single point with band energies (52 atoms, 45 k-points, bands at 12 k-points): 2.9 min on 4 vCPUs (Intel Xeon).", "Its runs, timed or not, include those on the perfect crystal, and any on an element, but not those behind its hull of competing phases."]}}